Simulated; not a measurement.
{"material": "amorphous Ta₅₄Pb₂₅Zr₂₁ oxide", "nominal_atomic_percent": {"O": 66.89, "Pb": 8.28, "Ta": 17.88, "Zr": 6.95}, "how_its_cells_were_made": "The learned potential PET-MAD-S 1.6 cooled 6 melts of about 101 atoms (starting temperature 4300 to 4500 K) at 95 to 99 K/ps, with its pressure corrected to DFT's, to 45% of their starting temperature, and then to 300 K in a few ps. VASP, in r²SCAN+rVV10 without spin, then relaxed each glass's atoms and volume at 0 K. Springs kept the hot anions from pairing. So fast a quench leaves more disorder than a real glass has, and the composition may really crystallise or unmix.", "cell": "Number 1 of 6. One cell's values scatter about the glass's.", "atoms_in_the_cell": {"O": 67, "Pb": 8, "Ta": 18, "Zr": 7}, "structure": {"method": "A learned potential's quench, last relaxed in r²SCAN+rVV10 by our DFT code.", "cubic_cell_side_angstrom": 11.359, "positions_angstrom": {"O": [[3.45, 10.82, 5.44], [8.95, 9.95, 7.59], [2.73, 4.17, 1.38], [3.87, 1.47, 1.17], [5.68, 1.59, 7.29], [7.88, 10.94, 11.01], [9.22, 8.82, 1.39], [10.18, 0.72, 10.44], [1.22, 4.5, 3.74], [10.82, 10.23, 5.41], [5.11, 8.42, 4.9], [6.57, 9.7, 8.88], [6.08, 10.32, 6.45], [0.97, 1.04, 5.82], [2.71, 7.38, 8.65], [6.06, 7.14, 6.96], [11.21, 2.85, 8.74], [3.16, 7.15, 3.27], [9.46, 9.17, 9.93], [7.89, 6.01, 1.04], [10.48, 5.43, 1.48], [9.65, 5.19, 9.28], [7.02, 10.75, 3.87], [8.97, 1.95, 3.57], [5.35, 4.69, 6.45], [1.96, 4.63, 6.09], [0.37, 8.67, 8.81], [8.66, 3.33, 7.65], [5.27, 3.92, 0.83], [3.91, 4.93, 4.45], [6.79, 8.56, 2.38], [6.94, 2.8, 5.41], [10.03, 6.92, 10.99], [1.5, 10.21, 7.23], [0.32, 5.73, 7.99], [2.92, 4.64, 8.81], [3.19, 6.78, 6.09], [6.9, 1.36, 1.63], [8.22, 7.36, 8.43], [10.43, 7.95, 6.91], [2.12, 1.33, 8.49], [3.03, 2.61, 3.78], [5.22, 1.01, 4.59], [4.47, 9.76, 2.93], [5.04, 6.83, 1.25], [9.82, 7.43, 3.4], [5.18, 0.73, 9.98], [11.14, 3.33, 6.06], [3.08, 2.28, 6.2], [3.79, 10.67, 8.12], [1.35, 10.83, 10.27], [9.72, 3.28, 0.18], [5.95, 6.39, 3.88], [7.65, 0.71, 8.51], [10.72, 0.09, 8.24], [7.43, 4.42, 10.57], [8.4, 8.31, 5.28], [1.36, 2.17, 11.02], [0.38, 2.01, 3.68], [5.58, 3.17, 3.31], [0.58, 6.88, 4.96], [5.39, 6.08, 10.12], [9.53, 5.5, 6.14], [3.07, 8.88, 10.93], [9.73, 10.77, 3.16], [0.77, 8.03, 1.4], [8.83, 0.89, 5.98]], "Pb": [[7.55, 8.59, 11.15], [3.55, 2.62, 10.15], [0.48, 3.45, 1.68], [5.57, 11.22, 0.7], [9.17, 1.1, 1.19], [6.88, 5.36, 8.32], [3.15, 6.57, 11.03], [1.93, 10.04, 1.1]], "Ta": [[5.62, 11.29, 8.37], [10.94, 9.86, 7.19], [8.99, 10.93, 9.44], [6.18, 5.43, 0.33], [9.2, 4.97, 11.2], [2.53, 0.46, 6.76], [7.66, 1.92, 6.92], [5.05, 6.36, 5.55], [1.46, 2.9, 5.03], [10.05, 7.03, 5.32], [2.22, 5.96, 4.41], [10.45, 4.1, 7.64], [3.99, 3.04, 2.12], [0.58, 1.19, 9.68], [5.17, 10.44, 4.67], [5.09, 7.87, 2.9], [10.45, 7.36, 1.52], [2.21, 5.8, 7.67]], "Zr": [[10.14, 7.32, 9.0], [4.79, 3.07, 5.24], [7.33, 8.75, 7.12], [10.34, 0.76, 4.52], [7.02, 1.58, 3.58], [2.29, 9.36, 9.09], [8.46, 9.24, 3.34]]}}, "density": {"method": "The volume that VASP's r²SCAN+rVV10 gave after the learned potential's quench.", "known_error": "It was 4% from the measured density (root mean square) in 45 oxide glasses and dense films.", "g_per_cm3": 7.51}, "thermal_conductivity": {"method": "Calculated by the harmonic theory of Allen and Feldman, in r²SCAN+rVV10 without spin, by our plane-wave PAW DFT code. That relaxed the cell's atoms again at its volume, to 0.003 eV/Å, and found its force constants by perturbation theory, at 500 eV and Γ. They were interpolated to 4×4×4 wavevectors, with the long-ranged forces of the Born charges. A mode's diffusivity sums its couplings to the others by the heat flux, and we gave that sum's delta function a Gaussian's standard deviation of 1 meV, which is four spacings of the lower half of the modes. The modes have Bose–Einstein statistics, and the structure is frozen at every temperature. Anharmonicity, the long free paths of sound waves, any electrons' heat and a film's interfaces are left out.", "known_error": "It usually reads low, and it failed its check on films. For about 55 bulk oxide glasses at room temperature, it gave a median 0.8 of the measured value, and 0.65 to 1.1 for eight in ten. About a quarter of those were measured as diffusivities, which we multiplied by our own heat capacities. For 19 oxide and nitride films the median was 0.8 too, but that range was 0.5 to 1.6, and it predicted the changes between one laboratory's films no better than assuming none. In–Zn and In–Ga–Zn oxides read 0.45 to 0.75, and no oxide of Hf or Zr could be checked. Other temperatures are nearly unchecked, and the cold values can be much lower still, as Si₃N₄'s was at 100 K.", "at_300_k_w_per_m_k": 0.62, "along_x_y_and_z_at_300_k_w_per_m_k": [0.651, 0.624, 0.584], "by_temperature_w_per_m_k": {"100 K": 0.309, "150 K": 0.424, "200 K": 0.51, "250 K": 0.574, "300 K": 0.62, "400 K": 0.679, "500 K": 0.712, "600 K": 0.733}}, "dielectric_response": {"method": "Perturbation theory in r²SCAN+rVV10 by our DFT code, on a shifted 2×2×2 mesh, with the ions' part from the harmonic modes at Γ. One soft mode can dominate that part in a cell.", "known_error": "These weren't themselves checked against measurements. In 356 oxide cells both constants were a median 2% above those of a method in VASP, whose static constant erred by about 25% against measured oxides. That one was 1.6 to 1.8 times too high for five of nine films with much La or Zr, and only 0.4 to 0.6 of the four highest measured constants, those of Nb₂O₅, SrTa₂O₆, LaLuO₃ and a bismuth borate.", "electronic_dielectric_constant": 4.48, "static_dielectric_constant": 20.3, "mean_born_charges_e": {"O": -2.54, "Pb": 3.28, "Ta": 5.95, "Zr": 5.27}}, "run_times": ["r²SCAN+rVV10 relaxation, perturbation theory with a field and Allen–Feldman sums in our DFT code (100 atoms): 787 s on 16 vCPUs (AMD EPYC)."]}